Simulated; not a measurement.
{"formula": "CaPaUS6", "space_group": "P-31c", "property": "orbital make-up of the electronic states", "method": {"name": "r²SCAN+rVV10, with Löwdin's projections of the states", "program": "our DFT code", "known_error": "In our tests on 61 crystals, our DFT code and VASP agreed within 0.05 eV on a centre and 1 point on a share nine times in ten, but another choice of orbitals often changes a share by 10 to 60% of itself, and typically moves a centre by 0.1 eV, or by 0.3 for an early metal's d and 0.7 for a metal's p."}, "notes": ["Our DFT code projects the states on free atoms' orbitals, made orthogonal by Löwdin's method, and our own script averages over energy, so counts and shares are approximate.", "A shell's centre is the mean energy of the middle 80% of its filled states, over all its element's atoms, and its marks are the means around their 10% and 90% points. Its count includes its share of the bonds, so a formally empty shell has one too.", "In reality the 5f states of Pa and U are much changed by spin–orbit coupling and by correlation, which are left out, so their figures are only a rough guide.", "The shares of the highest filled and the lowest empty state are means over any states that are degenerate with them. Those within 0.3 eV can differ, since a flatter band nearby can outweigh that state.", "The rest of the states lies in shells that aren't named, such as most elements' outer s, or in no orbital, as between the atoms. Most metals' empty p shells aren't projected on, so their neighbours' counts and shares take in part of that weight.", "The empty d shell of Ca is projected on for the shares, and not for the counts.", "The d shells of Ca, Pa and U are wide enough to take in part of the neighbours' states, so their weight in the filled states can be too high.", "The remaining notes are on the crystal's structure and ground state.", "Few compounds of Pa have been made, so a missing competing phase is likelier than usual.", "A partly filled 5f shell has several states in r²SCAN, and a calculation can end in one that is up to 0.1 eV per atom above the lowest, with another gap and another ranking of the magnetic orders.", "The ground state's moments on uranium are the spins alone, without the orbital moments that spin–orbit coupling brings. The real moments on uranium, and their order, may be quite different, or they may vanish.", "r²SCAN puts the filled 5f levels of uranium too high and the empty ones too low, so the real gap may be much wider than r²SCAN's.", "With spin–orbit coupling a gap in r²SCAN+rVV10 is usually too narrow, so it needn't be nearer the real one than the gap without.", "r²SCAN+rVV10 can choose the wrong magnetic order, or give one to a crystal that really has none."], "caution": "The crystal's structure or ground state is in some doubt; see the notes after the results.", "structure": {"cell": {"a": 6.856, "c": 11.795}, "sites": [["Ca", "2b", 0, 0, 0], ["Pa", "2c", "1/3", "2/3", 0.25], ["U", "2d", "2/3", "1/3", 0.25], ["S", "12i", 0.0029, 0.3593, 0.6292]], "relaxed_in": "r²SCAN+rVV10", "starting_structure": "a calculated one from the Alexandria database"}, "values": {"filled_shells": {"Pa 6d": {"electrons_per_atom": 2.7, "centre_eV": null, "lower_mark_eV": null, "upper_mark_eV": -1.5}, "Pa 5f": {"electrons_per_atom": 1.6, "centre_eV": -1.44, "lower_mark_eV": -3.7, "upper_mark_eV": -0.7}, "U 6d": {"electrons_per_atom": 2.6, "centre_eV": null, "lower_mark_eV": null, "upper_mark_eV": -1.5}, "U 5f": {"electrons_per_atom": 2.8, "centre_eV": -0.9, "lower_mark_eV": -2.2, "upper_mark_eV": 0.0}, "S 3p": {"electrons_per_atom": 4.5, "centre_eV": -1.97, "lower_mark_eV": -3.3, "upper_mark_eV": -0.8}}, "shares_within_0.3_eV_of_the_valence_band_top_percent": {"U 5f": 96, "S 3p": 3}, "shares_within_0.3_eV_of_the_conduction_band_bottom_percent": {"U 5f": 59, "Pa 5f": 22, "S 3p": 9, "Pa 6d": 5, "U 6d": 1, "Ca 3d": 1, "the rest": 3}, "shares_of_the_highest_filled_state_percent": {"U 5f": 95, "S 3p": 4}, "shares_of_the_lowest_empty_state_percent": {"U 5f": 58, "Pa 5f": 27, "S 3p": 6, "Pa 6d": 3, "Ca 3d": 2, "U 6d": 2, "the rest": 3}, "other_spins_edge_below_the_valence_band_top_eV": 0.43, "other_spins_edge_above_the_conduction_band_bottom_eV": 0.45, "top_and_bottom_have_opposite_spins": false}, "ground_state": {"method": "r²SCAN+rVV10", "program": "our DFT code", "energy_above_hull_meV_per_atom": 78, "magnetic_order": "ferromagnetic", "kind_of_order_is_decided_in_this_method": false}, "notes_on_the_results": {"notes": ["Part of Pa 6d lies far down, among the s bands, which pull its lower mark down to −11.9 eV, and can pull its centre too, which comes out at −4.24 eV, so neither is given as a value.", "Part of U 6d lies far down, among the s bands, which pull its lower mark down to −11.9 eV, and can pull its centre too, which comes out at −4.27 eV, so neither is given as a value.", "Energies are from the valence-band top, and states are counted down to −12 eV, or −17 for Pa 6d, U 6d and S 3p. A shell may have gaps between its marks, so its centre is a mean and needn't be a level. Weight in a distant band can pull a mark far out, and the centre too.", "The remaining notes are on the crystal's structure and ground state.", "The magnetic order is undecided, since the lowest states are too close to rank with confidence."]}, "run_times": {"this_property": ["Our DFT code, r²SCAN+rVV10 single point with density of states, 2 runs (18 atoms, 75 k-points, 500-point k-mesh for the density of states, spin-polarised): 94 s to 1.8 min each on 16 vCPUs (Intel Xeon).", "Of these, the runs added for the analysis of the shells (methods run: r²SCAN+rVV10) used 25 vCPU-minutes.", "Of these, the runs added for the analysis of the band edges (methods run: r²SCAN+rVV10) used 28 vCPU-minutes.", "A calculation may also rest on runs that weren't added for it."]}}